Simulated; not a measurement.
{"formula": "ScHf5", "space_group": "Cm", "property": "plasma frequency and Fermi velocity", "method": {"name": "r²SCAN", "program": "The DFT code and BoltzTraP2 26.3.1", "known_error": "In our tests on 28 metals, its plasma frequencies missed the measured ones by 13% in the median and were mostly too high, most of all in the magnets Fe and FeSn, at 1.7 and 2.6 times the measured."}, "notes": ["BoltzTraP2 interpolated the bands from 1231 irreducible k-points. The sums over the Fermi surface are at 300 K, without spin–orbit coupling. The plasma frequency is Drude's, unscreened. All electrons are taken to have one mean free path λ, which isn't calculated. Correlations that make electrons heavier are left out."], "structure": {"cell": {"a": 11.519, "b": 3.206, "c": 7.517, "beta": 103.11}, "sites": [["Sc", "2a", 0, 0, 0], ["Hf", "2a", 0.0556, 0, 0.6114], ["Hf", "2a", 0.3318, 0, 0.6676], ["Hf", "2a", 0.3905, 0, 0.282], ["Hf", "2a", 0.6696, 0, 0.3363], ["Hf", "2a", 0.7242, 0, 0.9476]], "relaxed_in": "r²SCAN", "starting_structure": "a calculated one from the Alexandria database"}, "values": {"plasma_frequency_eV": 3.39, "rms_fermi_velocity_1e5_m_per_s": 3.9, "resistivity_times_mean_free_path_1e-16_ohm_m2": 17.5, "lowest_plasma_frequency_eV": 3.09, "highest_plasma_frequency_eV": 3.77, "resistivity_times_mean_free_path_along_best_axis_1e-16_ohm_m2": 14.6, "resistivity_times_mean_free_path_along_worst_axis_1e-16_ohm_m2": 20.6}, "ground_state": {"method": "r²SCAN", "program": "dft", "energy_above_hull_meV_per_atom": 6, "magnetic_order": "none"}, "notes_on_the_results": {"notes": ["The plasma frequency is 3.77 eV along b, 3.30 at 3° from [101] and 3.09 at 21° from [10−1], with a root mean square of 3.39. On their own k-mesh, these sums have 0.65 states per eV and atom at the Fermi level.", "The resistivity times λ is 14.6 × 10⁻¹⁶ Ω m² along b, 18.5 at 4° from a and 20.6 at 4° from the normal to the ab plane, with a harmonic mean of 17.5.", "The remaining notes are on the crystal's structure and ground state.", "The crystal lies 6 meV per atom above another structure of this formula, one from the Materials Project in space group P-62m."]}, "run_times": {"this_property": ["r²SCAN single point with band energies, 5 runs (6 atoms, 384 k-points): from 14 s (bands at 157 k-points) to 35 s (bands at 1,231 k-points) on 16 vCPUs (AMD EPYC), summing to 2.0 min.", "BoltzTraP2, band interpolation and Boltzmann transport, 3 runs (6 atoms, 6 bands): from 3 s (157 irreducible k-points) to 6 s (1,231 irreducible k-points) on 4 vCPUs (Intel Xeon), summing to 13 s.", "Together these used 33 vCPU-minutes."]}}